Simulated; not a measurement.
{"formula": "ZrGeO4", "space_group": "I4_1/a", "property": "the elastic constants, and the bulk, shear and Young's moduli", "method": {"name": "small strains, starting from the crystal as relaxed in revPBE+D3", "program": "our DFT code", "run_in": "revPBE+D3", "as_run": ["Our DFT code strained the relaxed crystal, in revPBE+D3."], "in_general": "The cell is strained slightly along each independent direction, its atoms are relaxed, and the elastic constants are read from the stresses, in the ground state's own method and magnetic order. The moduli are Hill's means for a dense polycrystal at 0 K. They say how a perfect crystal gives at first, and nothing of when it yields or breaks. Our DFT code, VASP or ABINIT gives the forces and stresses, and our own scripts fit the constants to them. Outside our DFT code they also relax the atoms, and they correct VASP's stress for its cutoff."}, "notes": ["Our DFT code strained the relaxed crystal, in revPBE+D3."], "structure": {"origin_choice": 2, "cell": {"a": 4.89, "c": 10.614}, "sites": [["Zr", "4a", 0, 0.25, 0.125], ["Ge", "4b", 0, 0.25, 0.625], ["O", "16f", 0.1748, 0.0171, 0.2926]], "relaxed_in": "revPBE+D3", "starting_structure": "a measured one from the Crystallography Open Database"}, "values": {"bulk_modulus_in_GPa": 208, "shear_modulus_in_GPa": 87, "Young's_modulus_in_GPa": 228}, "notes_on_the_results": {"notes": ["Elastic constants in GPa (atoms relaxed under strains of about 1%, x along a and y in the plane of a and b): C₁₁ = 389, C₁₂ = 163, C₁₃ = 125, C₃₃ = 295, C₄₄ = 69.3, C₆₆ = 89.5, C₁₆ = 24.7.", "A polycrystal, by Hill's mean: bulk modulus 208 GPa, shear modulus 86.6 GPa, Young's modulus 228 GPa, Poisson's ratio 0.32."]}, "run_times": {"this_calculation": ["Our DFT code, revPBE+D3 relaxation in a fixed cell for the elastic constants, 3 runs (12 atoms, 144 k-points): from 11 s (1 step) to 34 s (4 steps) on 4 vCPUs (Intel Xeon), summing to 78 s.", "Our DFT code, revPBE+D3 relaxation in a fixed cell for the elastic constants, 2 runs (12 atoms, 144 k-points, 5 steps): 16 to 19 s each on 16 vCPUs (Intel Xeon).", "Together these used 15 vCPU-minutes."]}}